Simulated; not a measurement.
{"formula": "SrMn2Pt3", "space_group": "P6/mmm", "property": "Bader charges", "method": {"name": "r²SCAN, with Bader's analysis of the density", "program": "our DFT code", "known_error": "In our tests on over 100 crystals, our DFT code's and VASP's mean charges of an element differed by 0.01 e in the median, and by about 0.3 e at most, in perchlorates, where our DFT code's match a calculation with all the electrons."}, "notes": ["A Bader charge is not an oxidation state: in a salt it's usually smaller, and in an alloy it also counts how the atoms share the space.", "Our own script averages the atoms' charges, and gives any maximum of the density on a bond between two like atoms of a non-metal or metalloid to those atoms.", "Electrons between the atoms, as in an electride, count as an atom's unless the density has a maximum there.", "The values leave out spin–orbit coupling.", "The remaining notes are on the crystal's structure and ground state.", "r²SCAN can give a metal moments that are too large, or that the real one lacks, and can choose the wrong order.", "r²SCAN's large moments on Mn made several metals' volumes over 5% too large in our tests."], "values": {"mean_charges_e": {"Sr": 1.43, "Mn": 0.81, "Pt": -1.02}, "mean_basin_volumes_Å3": {"Sr": 18.1, "Mn": 12.1, "Pt": 23.4}}, "structure": {"cell": {"a": 5.627, "c": 4.109}, "sites": [["Sr", "1a", 0, 0, 0], ["Mn", "2c", "1/3", "2/3", 0], ["Pt", "3g", 0.5, 0, 0.5]], "relaxed_in": "r²SCAN", "starting_structure": "a calculated one from the Alexandria database"}, "ground_state": {"method": "r²SCAN", "program": "our DFT code", "energy_above_hull_meV_per_atom": 75, "magnetic_order": "antiferromagnetic"}, "run_times": {"this_property": ["Our DFT code, r²SCAN single point with Bader charges (6 atoms, 972 k-points, spin-polarised): 99 s on 4 vCPUs (Intel Xeon)."]}}